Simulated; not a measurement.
{"molecule": "ZrCpH3", "what": "The cross section and rate for the ionisation of (cyclopentadienyl)trihydridozirconium by electrons, with its polarisability, in the gas", "formula": "C5H8Zr", "ligands": {"Cp": "cyclopentadienyl"}, "about": "Each species is calculated as one molecule in vacuum, in its lowest form found. Molecules are chosen to fill series, and some have never been made.", "series": ["The ions of MCpH3, in the gas", "The ions of ZrH3X, in the gas", "The ions of ZrCpX3, in the gas", "The ions of ZrCpHₙ, in the gas"], "method": {"structure": "The lowest form found of the neutral, a singlet, from starts that the learned potential OrbMol-v2 proposed. It was relaxed in ωB97X-D3(BJ), in PySCF.", "cross_section": "The binary-encounter-Bethe (BEB) model of Kim and Rudd (Phys. Rev. A 50, 3954), a formula with no fitted constant, on the binding and kinetic energies of Hartree–Fock orbitals from PySCF 2.15.1. Those are in def2-TZVP. The level with the largest share (100%) of the orbital that ωB97X-D3(BJ)'s ion lacks is moved to ωB97M-V's vertical ionisation energy, as is any that lies above that, and the others keep Hartree–Fock's energies, which are often too deep. The rates depend strongly on those levels, so they're rougher than the peak. It's the total over all the ions that a collision gives, but leaves out excitation followed by autoionisation. Orbitals of like energies are listed together. Atoms beyond Ne have that basis uncontracted, and SBKJC core potentials, after Huo and Kim (Chem. Phys. Lett. 319, 576). Ionisation from those cores is left out.", "on_G₀W₀'s_levels": "The same sum, on ωB97X-D3(BJ)'s orbitals in that basis, with their binding energies from PySCF's G₀W₀ (density-fitted, by analytic continuation), and with no level moved. Each estimates a band of the photoelectron spectrum, without spin–orbit coupling, though beyond about 20 eV a real band often breaks up into satellites. Levels that DFT puts deeper than 40 eV only keep DFT's energies, and are marked so. A level's make-up is Löwdin's, in the free atoms' orbitals.", "dipole_and_polarisability": "ωB97M-V without its VV10 term, in PySCF, with all electrons in x2c-TZVPPall and diffuse functions. The polarisability is the electronic part alone, from the dipole in small static fields."}, "checks_against_measurements": ["On 1 measured peak cross section of a transition metal's compound, BEB on Hartree–Fock's levels is off by 0.30 Å² (2.0%), but that is too few to judge. BEB on G₀W₀'s levels is off by 9.7%.", "The rates, and the cross sections away from the peak, aren't checked.", "On 23 measured first photoelectron bands of transition metals' compounds (mostly closed shells), G₀W₀ is off by a mean of 0.25 eV (2.6%) and at most 0.7 eV, which passes the limit of 5% that was set beforehand. Their deeper levels aren't checked.", "On 16 measured polarisabilities (of hydrides, halides, three metallocenes and OsO4), ωB97M-V is off by a mean of 0.31 Å³ (3.6%), which passes the limit of 6% that was set beforehand, as do its trends. It had no case like this one, so this counts as unchecked."], "vertical_ionisation_energy_eV": {"ωB97M-V": 9.7, "PBE0-D3(BJ)": 9.45, "r²SCAN-D4": 9.25, "B2GP-PLYP-D3(BJ)": 9.74, "CCSD(T)": 9.76}, "Hartree–Fock_orbitals_[binding_eV,kinetic_eV,electrons]": [[10.0, 29.3, 4, "moved to the ionisation energy"], [10.9, 19.4, 4], [11.2, 16.2, 2], [15.0, 36.7, 4], [15.3, 25.0, 2], [15.7, 34.1, 4], [19.9, 26.0, 2], [20.8, 35.9, 4], [26.9, 41.5, 4], [32.5, 39.4, 2], [41.5, 40.7, 6], [68.9, 27.8, 2], [306.4, 435.9, 10]], "BEB_cross_section_Å²": {"10 eV": 0.0863, "12 eV": 1.14, "15 eV": 3.22, "20 eV": 6.83, "30 eV": 11.7, "50 eV": 15.5, "70 eV": 16.1, "100 eV": 15.5, "200 eV": 12.2, "500 eV": 7.07, "1000 eV": 4.28}, "its_peak": {"eV": 70, "Å²": 16.1}, "BEB_rate_coefficient_for_Maxwellian_electrons_m³_per_s": {"kT = 2 eV": {"value": 5.5e-16, "with_the_methods'_highest_and_lowest_ionisation_energies": [5.4e-16, 6.6e-16]}, "kT = 3 eV": {"value": 4.2e-15, "with_the_methods'_highest_and_lowest_ionisation_energies": [4.2e-15, 4.7e-15]}, "kT = 5 eV": {"value": 2.5e-14, "with_the_methods'_highest_and_lowest_ionisation_energies": [2.5e-14, 2.7e-14]}, "kT = 10 eV": {"value": 1.2e-13, "with_the_methods'_highest_and_lowest_ionisation_energies": [1.2e-13, 1.3e-13]}}, "on_G₀W₀'s_levels": {"G₀W₀_levels_[binding_eV,kinetic_eV,electrons,make-up]": [[9.8, 28.5, 4, "75% C 2p"], [10.0, 23.2, 4, "50% H 1s, 37% Zr 4d"], [10.4, 16.8, 2, "60% H 1s, 23% Zr 5s"], [13.8, 37.2, 4, "77% C 2p"], [13.9, 26.1, 2, "86% C 2p"], [14.4, 35.0, 4, "70% C 2p, 27% H 1s"], [18.1, 26.4, 2, "56% C 2p, 29% H 1s"], [18.6, 36.7, 4, "49% C 2p, 25% C 2s"], [23.1, 42.3, 4, "55% C 2s, 29% C 2p"], [27.6, 39.9, 2, "61% C 2s, 23% C 2p"], [36.7, 40.6, 6, "96% Zr 4p"], [60.8, 27.9, 2, "96% Zr 4s", "DFT's"], [280.4, 435.4, 10, "99% C 1s", "DFT's"]], "BEB_cross_section_Å²": {"10 eV": 0.0588, "12 eV": 1.57, "15 eV": 4.03, "20 eV": 8.17, "30 eV": 13.6, "50 eV": 17.6, "70 eV": 18.2, "100 eV": 17.4, "200 eV": 13.5, "500 eV": 7.79, "1000 eV": 4.7}, "its_peak": {"eV": 68, "Å²": 18.2}, "BEB_rate_coefficient_for_Maxwellian_electrons_m³_per_s": {"kT = 2 eV": 7.1e-16, "kT = 3 eV": 5.3e-15, "kT = 5 eV": 3.1e-14, "kT = 10 eV": 1.4e-13}, "agreement": "Its first level, at 9.78 eV, is 1% above ωB97M-V's vertical ionisation energy without its spin–orbit shift. Its peak is 13% above that on Hartree–Fock's levels, and its rate at kT = 3 eV is 24% above theirs."}, "in_ωB97M-V": {"dipole_moment_D": 1.98, "mean_polarisability_Å³": 14.7}, "atoms_in_ωB97X-D3(BJ)_Å": "Zr 0.000 0.000 0.000; C -2.432 -0.251 -0.369; C -1.910 -1.554 -0.163; C -1.443 -1.641 1.173; C -1.660 -0.380 1.786; C -2.278 0.476 0.839; H -2.855 0.125 -1.300; H -1.853 -2.342 -0.915; H -0.987 -2.512 1.640; H -1.376 -0.103 2.803; H -2.562 1.514 1.008; H 0.279 1.686 0.752; H -0.048 0.089 -1.864; H 1.229 -1.263 0.613", "run_times": ["ωB97X-D3(BJ) relaxations of a neutral species, with its vibrations, and its single points in four functionals and with spin–orbit coupling, and its ions at that structure, its Hartree–Fock orbitals and its dipole in small fields, in PySCF (14 atoms): 755 s on 8 vCPUs (AMD EPYC).", "ωB97X-D3(BJ) single points of a neutral and its cation, with the neutral's Hartree–Fock orbitals and G0W0 levels, in PySCF (14 atoms): 210 s on 4 vCPUs (Intel Xeon)."]}